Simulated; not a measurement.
{"reaction": "[Au(CH₂N₅)(H₂O)] ⇌ [Au(CH₂N₅)(OH)]⁻ + H⁺", "what": "Loss of a proton from Au(I) with 1 × 5-aminotetrazolate, at a net charge of 0", "ligand": {"name": "5-aminotetrazolate", "as_a_neutral_molecule": "CH₃N₅", "SMILES_without_its_movable_protons,_and_with_its_donors_numbered": "Nc1[n-:1][n:2][n:3][n:4]1"}, "about": "An equilibrium in water at 25 °C and infinite dilution, of the sort that decides what wet etches, cleans and polishes dissolve and keep in solution. A complex here has one central atom, and is given in its lowest form found, with whatever number of bound waters that has. Ions and ligands are crossed to fill series, so many of these species would really precipitate, polymerise or react further, or form too slowly to be seen, and none of that is considered.", "series": ["Loss of a proton from M(I) with 1 × 5-aminotetrazolate, at a net charge of 0", "Loss of a proton from Au(I) with 1 × L, at a net charge of 0", "Loss of a proton from Au(I) with n × 5-aminotetrazolate, at a net charge of +1 − n", "Loss of a proton from Au(I) with 1 × 5-aminotetrazolate, at a net charge of q"], "method": {"solvent": "There are two models of the water, both inside a continuum. The fuller one gives each solute 12 explicit outer waters, beyond any that are bound to its centre. The other has no outer waters. The continuum has no hydrogen bonds, and hydrates small or highly charged ions too weakly, so without outer waters a reaction that neutralises charge is often too favourable by many powers of ten.", "structures": "The learned potential OrbMol-v2, with a cheap continuum and corrections from DFT, searched the number of bound waters, the donors, the protons' places, the shape and the conformation. The lowest forms were then relaxed in B3LYP-D4 by PySCF, in C-PCM water with SMD's radii, with def2-SVP on H to F, def2-TZVP on heavier atoms (less the main groups' f functions), and diffuse functions on N, chalcogens and halogens. They were ranked by their free energy in ωB97M-V, the main method, less 8 kJ/mol for each bound water, which is our estimate of its gain from outer waters. The lowest was given outer waters, as were any close second and any likely form with one or two more bound waters, which may last only among outer ones. The lowest of those was then taken, by that method and the potential's vibrations, or by DFT's own where those were in doubt. It's used in every method. The model with no outer waters uses the form from which that cluster was begun, which needn't be its own lowest. Except under its clusters, a species is described below as it is with no outer waters.", "outer_waters": "The learned potential searched about 250 arrangements of the outer waters on that form, and B3LYP-D4 relaxed the whole of the likeliest cluster in which the solute keeps its protons and ligands. Its vibrations are from one-sided differences of DFT's forces, less the potential's estimate of their anharmonic error. A solute X has the chemical potential of X(H₂O)₁₂, less that of (H₂O)₁₂ at a twelfth of the liquid's concentration. One minimum so stands for the liquid's many arrangements. Bound waters may come off as it relaxes, which leaves more than 12 outer ones, and those further ones are subtracted at water's own chemical potential. The solute's conformation isn't searched again among the waters, so it may keep an inner hydrogen bond that they would really open. A free ligand, or an ion with only water's ligands, usually has the mean of two or three independent searches. Any CCSD(T) value with outer waters is ωB97M-V's, plus what CCSD(T) changes in the reaction without them, in which each proton is for this counted as H₃O⁺ less H₂O. There is none if a species has another form among the waters.", "free_energies": "All methods share the terms for nuclear motion: a rigid rotor with B3LYP-D4's unscaled harmonic vibrations, from differences of its forces, with Grimme's free-rotor entropy for modes under about 100 cm⁻¹. Small imaginary wavenumbers, which waters' nearly free turns often give, count as real. The terms include the spin's multiplicity and the symmetry number, which for a complex and its clusters is that of its donors on the nearest ideal polyhedron, halved if it's chiral and its ligand isn't. A linear complex has the whole molecule's, if that is larger. Other forms, conformers and orbital degeneracy aren't counted. Solutes are at 1 mol/L, and water is the pure liquid.", "energies": "Final energies are single points by PySCF, in the def2-TZVPD basis with density fitting, in SMD's continuum of water at 25 °C, with SMD18's radii for Br and I and at least 2 Å for each metal. Elements past Kr have def2's scalar-relativistic core potentials, and there is no other relativity, no spin–orbit coupling and no counterpoise correction. The second continuum is C-PCM, with 1.2 times the van der Waals radii (1.32 Å for H, and at least 2.4 Å for metals) and no surface tensions. The values in a vacuum are on the same structures. There most ions with two or more negative charges don't bind their last electrons, which only the basis holds in. CCSD(T) is a composite estimate of its basis limit in a vacuum, with ωB97M-V's solvation energy added: Hartree–Fock in quadruple zeta, MP2's correlation extrapolated from triple and quadruple zeta (both by PySCF), and Psi4's DLPNO-CCSD(T) less its local MP2 in triple zeta, with its normal cut-offs, but for a tight one on pairs and looser ones on triples. The bases are jun-cc-pV(n+d)Z for H, B to F and Al to Cl, cc-pwCVnZ for the d block, and aug-cc-pwCVnZ less its highest diffuse shell for the heavier p block, with core potentials from Cu on. The d block's outer cores and the heavier p block's d shells are correlated, and other cores are frozen. On 14 small reactions of ours, the local approximation was 0.014 eV (0.6% of their mean size) from canonical CCSD(T) on average, and at most 0.04 eV (3%), and bound every complex a little too weakly.", "water": "With outer waters, a water molecule's chemical potential is the step from (H₂O)₁₂ to (H₂O)₁₃, by the means of about 16 searches of each. Without them, it's that of one molecule in the continuum, at 55.34 mol/L.", "protons": "With outer waters, the proton's chemical potential is calculated, as the step from (H₂O)₁₂ to H⁺(H₂O)₁₂. Without them it isn't calculated: its hydration free energy is −1112.5 kJ/mol, which Tissandier and colleagues derived from measurements (as given by Kelly, Cramer and Truhlar, J. Phys. Chem. B 111, 408).", "properties": "Charges, spins and Wiberg's bond orders are of ωB97M-V's orbitals in SMD, in intrinsic atomic orbitals that are built on the free atoms' Hartree–Fock orbitals. The frontier levels are that calculation's too, where the lowest empty one is often a diffuse state, and the dipole is about the centre of mass.", "tests": "Of 464 species that were searched again with twice the starts, 13 came out over 14 kJ/mol lower with outer waters, which is 2.5 powers of ten in a constant, and 13 as much higher. The largest fall was 25 kJ/mol. Of 925 searches of outer waters on ions that had several, 1 ended over 25 kJ/mol above their middle one, or the lower of two. Such a stray is left out, but wouldn't be noticed in a complex with a ligand, which nearly always has only one. In 189 reactions with no outer waters, ωB97M-V/def2-QZVPPD was 2.9 kJ/mol from the main method on average (4.2% of their free energies' mean size). In 189 reactions with no outer waters, ωB97M-V by Psi4 was 0.9 kJ/mol from the main method on average (1.3% of their free energies' mean size).", "runs": "The runs below include those on rival forms, whose warnings needn't apply to the forms that are used."}, "results": [{"model": "with 12 outer waters", "equation": "[Au(CH₂N₅)(H₂O)] ⇌ [Au(CH₂N₅)(OH)]⁻ + H⁺", "known_error": "Against 183 pKa values of complexes and oxoacids that were measured, or follow from measured constants, ωB97M-V's values with 12 outer waters were 1.6 powers of ten off on average (26% of their mean size), with a mean error of −0.3. The other methods' average misses were: PBE0-D3(BJ) 2.2, r²SCAN-D4 2.6, CCSD(T) 2.1 (on 81). Between like-charged cases that differ only in the ion or the ligand, the 1548 changes were off by 55% of their measured mean size, and 90% of the 1221 of a power of ten or more had the right sign. Within one oxidation state, the 563 changes were off by 80% of their measured mean size, and 85% of the 362 of a power of ten or more had the right sign. The check of ωB97M-V, whose marks were 2 powers of ten, 50% and 85%, was missed. For the 50 with this case's charges, the mean error was −1.0, with a standard deviation of 2.2. Too few have this ion or this ligand to give an error for those.", "scatter": "Independent searches of one solute's outer waters scatter by about 6 kJ/mol, which here is a standard deviation of about 1.4 in the value.", "pKa": {"ωB97M-V": 6.5, "PBE0-D3(BJ)": 6.3, "r²SCAN-D4": 4.7, "CCSD(T)": 5.8}, "agreement": "The 4 methods agree in sign, and span 1.8, or 28% of ωB97M-V's value. They share the structures and the model of the water, whose errors aren't in that spread."}, {"model": "with no outer waters", "equation": "[Au(CH₂N₅)(H₂O)] ⇌ [Au(CH₂N₅)(OH)]⁻ + H⁺", "known_error": "Against 184 pKa values of complexes and oxoacids that were measured, or follow from measured constants, ωB97M-V's values with no outer waters were 3.7 powers of ten off on average (61% of their mean size), with a mean error of −1.6. The other methods' average misses were: PBE0-D3(BJ) 3.7, r²SCAN-D4 3.6, LC-ωPBE-D3(BJ) 3.8, CCSD(T) 4.3 (on 98). Between like-charged cases that differ only in the ion or the ligand, the 1583 changes were off by 91% of their measured mean size, and 87% of the 1256 of a power of ten or more had the right sign. Within one oxidation state, the 564 changes were off by 118% of their measured mean size, and 85% of the 363 of a power of ten or more had the right sign. The check of ωB97M-V, whose marks were 2 powers of ten, 50% and 85%, was missed. For the 51 with this case's charges, the mean error was −1.4, with a standard deviation of 3.9. Too few have this ion or this ligand to give an error for those.", "pKa": {"ωB97M-V": 4.0, "PBE0-D3(BJ)": 5.7, "r²SCAN-D4": 3.9, "LC-ωPBE-D3(BJ)": 6.5, "CCSD(T)": 5.0}, "agreement": "The 5 methods agree in sign, and span 2.6, or 65% of ωB97M-V's value. They share the structures and the model of the water, whose errors aren't in that spread.", "in_another_continuum": {"ωB97M-V in C-PCM": 3.2}}], "free_energy's_parts_kJ_per_mol": {"ωB97M-V energy in a vacuum": 1296.5, "ωB97M-V SMD solvation": -109.4, "the protons' cited hydration": -1112.5, "B3LYP-D4 nuclear motion, with spin and symmetry": -51.6, "total with no outer waters": 22.9, "ωB97M-V change to the model with outer waters": 14.0, "total with 12 outer waters": 36.9}, "species": [{"species": "[Au(CH₂N₅)(H₂O)]", "spin": "singlet", "coordination_number": 2, "shape": "linear", "opposite_each_other": ["H₂O and ring N (like atom 1) of CH₂N₅"], "bonds_to_the_centre": [{"donor": "ring N (like atom 1) of CH₂N₅", "B3LYP-D4_lengths_Å": [1.999], "ωB97M-V_bond_orders": [0.49]}, {"donor": "H₂O", "B3LYP-D4_lengths_Å": [2.09], "ωB97M-V_bond_orders": [0.27]}], "ωB97M-V_charges_e": {"Au": 0.52, "CH₂N₅": -0.7, "H₂O": 0.18}, "most_positive_proton": {"on": "O", "ωB97M-V_charge_e": 0.453, "B3LYP-D4_bond_length_Å": 0.974}, "ωB97M-V_levels_eV": {"highest filled": -8.83, "lowest empty": 0.752}, "ωB97M-V_dipole_D": 17.62, "ωB97M-V_SMD_solvation_energy_kJ_per_mol": -145.1, "CCSD_T1_diagnostic": 0.0141, "B3LYP-D4_zero_point_energy_kJ_per_mol": 204.8, "symmetry_number": 1, "searched": {"relaxations by the learned potential": 220, "constitutions ranked by DFT": 19, "forms that DFT began to relax": 9}, "other_forms": [{"form": "[Au(CH₃N₅)(OH)]", "spin": "singlet", "shape": "linear", "donors": {"ring N (like atom 1) of CH₃N₅": 1, "OH": 1}, "the_ligands'_movable_protons_are_on": {"ring N (like atom 1)": 1}, "free_energy_above_it_with_no_outer_waters_kJ_per_mol": {"ωB97M-V": 5.5, "PBE0-D3(BJ)": -2.7, "r²SCAN-D4": -6.5, "LC-ωPBE-D3(BJ)": -2.5}}], "B3LYP-D4_atoms_Å": "Au 0.000 0.000 0.000; N -3.126 1.024 -1.079; C -2.797 -0.296 -1.193; N -1.632 -0.844 -0.786; N -1.733 -2.180 -1.017; N -2.895 -2.403 -1.531; N -3.597 -1.257 -1.661; H -3.891 1.334 -1.672; H -2.350 1.679 -1.026; O 1.731 0.837 0.817; H 2.112 1.538 0.258; H 1.582 1.245 1.690", "forms_compared_with_outer_waters": {"about": "Each is from its own search, and as DFT left it. Their free energies are by ωB97M-V and the learned potential's vibrations, and are unsure by about 10 kJ/mol. ", "forms": [{"form": "[Au(CH₂N₅)(H₂O)]", "spin": "singlet", "shape": "linear", "donors": {"ring N (like atom 1) of CH₂N₅": 1, "H₂O": 1}, "free_energy_kJ_per_mol": 0}, {"form": "[Au(CH₃N₅)(OH)]", "spin": "singlet", "shape": "linear", "donors": {"ring N (like atom 1) of CH₃N₅": 1, "OH": 1}, "the_ligands'_movable_protons_are_on": {"ring N (like atom 1)": 1}, "free_energy_kJ_per_mol": 25}]}, "its_clusters_with_outer_waters": [{"hydrogen_bonds_given_to_the_outer_waters": 2, "hydrogen_bonds_taken_from_them": 4, "ωB97M-V_charge_on_them_e": -0.07, "B3LYP-D4_bonds_to_the_centre_Å": {"ring N (like atom 1) of CH₂N₅": [2.01], "H₂O": [2.058]}, "ωB97M-V_chemical_potential_less_that_with_no_outer_waters_kJ_per_mol": -16.4}], "the_first_cluster's_B3LYP-D4_atoms_Å": "Au 0.000 0.000 0.000; N -1.909 2.376 -1.640; C -1.541 1.253 -2.330; N -0.809 0.243 -1.824; N -0.749 -0.699 -2.785; N -1.411 -0.280 -3.808; N -1.928 0.935 -3.569; H -2.244 3.139 -2.227; H -1.244 2.685 -0.932; O 0.828 -0.232 1.870; H 0.106 -0.127 2.566; H 1.200 -1.168 1.963; O -4.596 -0.480 -2.372; H -4.443 0.084 -1.571; H -4.081 -0.047 -3.071; O 0.368 -3.220 -2.443; H 0.064 -2.286 -2.582; H 1.233 -3.286 -2.875; O -3.203 -0.566 1.863; H -4.011 -0.747 2.368; H -2.964 -1.434 1.439; O 0.066 -3.848 0.243; H -0.844 -3.513 0.420; H 0.235 -3.619 -0.700; O -4.135 1.101 -0.175; H -3.395 1.635 -0.532; H -3.743 0.544 0.536; O 1.701 -2.691 2.025; H 1.139 -3.144 1.334; H 2.616 -2.785 1.720; O -1.163 0.109 3.545; H -1.939 -0.150 2.983; H -1.170 -0.508 4.293; O -2.015 -4.110 -3.636; H -1.127 -3.921 -3.261; H -2.082 -3.506 -4.411; O -3.662 -2.996 -1.710; H -3.947 -2.099 -2.008; H -3.081 -3.361 -2.421; O -3.331 2.490 -5.442; H -2.672 3.081 -5.835; H -2.821 1.944 -4.792; O -2.205 -2.215 -5.673; H -1.883 -1.465 -5.112; H -1.540 -2.315 -6.371; O -2.525 -2.924 0.696; H -2.948 -2.953 -0.213; H -2.965 -3.627 1.199"}, {"species": "[Au(CH₂N₅)(OH)]⁻", "spin": "singlet", "coordination_number": 2, "shape": "linear", "opposite_each_other": ["OH and ring N (like atom 1) of CH₂N₅"], "bonds_to_the_centre": [{"donor": "ring N (like atom 1) of CH₂N₅", "B3LYP-D4_lengths_Å": [2.022], "ωB97M-V_bond_orders": [0.41]}, {"donor": "OH", "B3LYP-D4_lengths_Å": [2.014], "ωB97M-V_bond_orders": [0.41]}], "ωB97M-V_charges_e": {"Au": 0.45, "CH₂N₅": -0.74, "OH": -0.71}, "most_positive_proton": {"on": "O", "ωB97M-V_charge_e": 0.378, "B3LYP-D4_bond_length_Å": 0.969}, "ωB97M-V_levels_eV": {"highest filled": -8.681, "lowest empty": 1.184}, "ωB97M-V_dipole_D": 7.39, "ωB97M-V_SMD_solvation_energy_kJ_per_mol": -254.5, "CCSD_T1_diagnostic": 0.0147, "B3LYP-D4_zero_point_energy_kJ_per_mol": 171.0, "symmetry_number": 1, "searched": {"relaxations by the learned potential": 220, "constitutions ranked by DFT": 9, "forms that DFT began to relax": 9}, "other_forms": [{"form": "[Au(CH₂N₅)(OH)]⁻", "spin": "singlet", "shape": "linear", "donors": {"ring N (like atom 2) of CH₂N₅": 1, "OH": 1}, "free_energy_above_it_with_no_outer_waters_kJ_per_mol": {"ωB97M-V": 6.8, "PBE0-D3(BJ)": 5.9, "r²SCAN-D4": 4.1, "LC-ωPBE-D3(BJ)": 7.3}}], "B3LYP-D4_atoms_Å": "Au 0.000 0.000 0.000; N -1.121 2.636 -1.957; C -2.053 1.781 -1.435; N -1.775 0.735 -0.629; N -2.972 0.197 -0.282; N -3.903 0.889 -0.853; N -3.375 1.892 -1.586; H -1.433 3.169 -2.765; H -0.181 2.260 -2.055; O 1.761 -0.699 0.683; H 2.070 -1.374 0.059", "forms_compared_with_outer_waters": {"about": "Each is from its own search, and as DFT left it. Their free energies are by ωB97M-V and the learned potential's vibrations, and are unsure by about 10 kJ/mol. ", "forms": [{"form": "[Au(CH₂N₅)(OH)]⁻", "spin": "singlet", "shape": "linear", "donors": {"ring N (like atom 1) of CH₂N₅": 1, "OH": 1}, "free_energy_kJ_per_mol": 0}, {"form": "[Au(CH₂N₅)(OH)]⁻", "spin": "singlet", "shape": "linear", "donors": {"ring N (like atom 2) of CH₂N₅": 1, "OH": 1}, "free_energy_kJ_per_mol": 16}]}, "its_clusters_with_outer_waters": [{"hydrogen_bonds_given_to_the_outer_waters": 1, "hydrogen_bonds_taken_from_them": 7, "ωB97M-V_charge_on_them_e": -0.43, "B3LYP-D4_bonds_to_the_centre_Å": {"ring N (like atom 1) of CH₂N₅": [2.014], "OH": [2.027]}, "ωB97M-V_chemical_potential_less_that_with_no_outer_waters_kJ_per_mol": -9.5}], "the_first_cluster's_B3LYP-D4_atoms_Å": "Au 0.000 0.000 0.000; N -1.374 2.918 -1.326; C -2.109 1.770 -1.374; N -1.707 0.575 -0.901; N -2.758 -0.263 -1.035; N -3.736 0.397 -1.560; N -3.375 1.668 -1.792; H -1.732 3.698 -1.892; H -0.364 2.793 -1.370; O 1.611 -0.671 1.030; H 2.316 -0.918 0.412; O -3.898 -0.502 1.810; H -3.089 -0.627 2.372; H -3.589 -0.664 0.903; O -1.911 3.389 1.564; H -2.819 2.993 1.601; H -1.658 3.336 0.620; O -1.694 -0.778 3.377; H -1.248 0.105 3.333; H -1.072 -1.413 2.958; O 2.134 1.332 2.705; H 2.020 0.555 2.087; H 2.595 0.978 3.480; O -6.422 2.667 -0.020; H -6.023 3.158 -0.770; H -6.527 1.752 -0.369; O -6.463 0.055 -1.021; H -6.977 -0.043 -1.837; H -5.517 0.066 -1.312; O 0.006 -2.586 2.064; H 0.728 -1.992 1.722; H 0.446 -3.310 2.533; O -0.554 1.719 3.325; H -0.963 2.305 2.645; H 0.400 1.642 3.089; O -4.367 2.230 1.820; H -4.228 1.252 1.808; H -5.080 2.403 1.162; O -1.985 -3.012 0.015; H -2.252 -2.139 -0.332; H -1.301 -2.826 0.691; O -2.682 5.200 -2.704; H -3.575 4.795 -2.607; H -2.543 5.266 -3.661; O -5.039 3.780 -2.246; H -5.568 3.657 -3.048; H -4.469 2.960 -2.171"}], "run_times": ["a search by a learned potential (OrbMol-v2, with a cheap continuum), with single points and forces by B3LYP-D4 in C-PCM water in PySCF, 2 runs (14 to 15 atoms): 215 to 219 s each on 16 vCPUs (AMD EPYC, Intel Xeon).", "relaxation of the likeliest forms by B3LYP-D4 in C-PCM water, in PySCF, 2 runs (14 to 15 atoms): 362 to 377 s each on 8 vCPUs (AMD EPYC).", "a search by a learned potential (OrbMol-v2, with a cheap continuum), with single points by B3LYP-D4 in C-PCM water in PySCF (3 atoms): 18 s on 8 vCPUs (AMD EPYC).", "relaxation of the likeliest forms by B3LYP-D4 in C-PCM water, in PySCF (3 atoms): 17 s on 4 vCPUs (AMD EPYC).", "vibrations by B3LYP-D4 in C-PCM water, in PySCF, 3 runs (3 to 11 atoms): 5 to 324 s each on 4 vCPUs (AMD EPYC).", "def2-TZVPD single points in PySCF, in four functionals in SMD water, and in ωB97M-V also in C-PCM and a vacuum, 8 runs (3 to 12 atoms): 11 to 273 s each on 4 vCPUs (AMD EPYC).", "vibrations by B3LYP-D4 in C-PCM water, in PySCF, 2 runs (12 atoms): 104 to 138 s each on 16 vCPUs (AMD EPYC).", "a search for forms with more bound waters by a learned potential (OrbMol-v2, with a cheap continuum), with single points by B3LYP-D4 in C-PCM water in PySCF, 2 runs (14 to 15 atoms): 58 to 64 s each on 8 vCPUs (AMD EPYC).", "a search of outer waters by a learned potential (OrbMol-v2, with a cheap continuum), 4 runs (47 to 48 atoms): 569 to 975 s each on 32 vCPUs (AMD EPYC, Intel Xeon).", "relaxation with outer waters by B3LYP-D4 in C-PCM water, in PySCF, 4 runs (47 to 48 atoms): 456 to 1,321 s each on 16 vCPUs (AMD EPYC, Intel Xeon).", "def2-TZVPD single points in PySCF, in three functionals in SMD water, 4 runs (47 to 48 atoms): 821 to 1,773 s each on 16 vCPUs (AMD EPYC, Intel Xeon).", "vibrations with outer waters by B3LYP-D4 in C-PCM water, in PySCF, 4 runs (47 to 48 atoms): 1,403 to 1,726 s each on 32 vCPUs (Intel Xeon)."]}